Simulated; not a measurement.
{"formula": "ScRh2Sn2", "space_group": "Pmmn", "property": "electric field gradients and quadrupole couplings", "method": {"name": "r²SCAN", "program": "dft", "known_error": "In our tests on 74 crystals, 83 quadrupole couplings of various elements lay typically 10% from the measured ones, and within 25% four times in five, though small ones can be far off."}, "notes": ["The gradients are for atoms at rest. Vzz is the tensor's principal value of largest size. A coupling is the size of eQVzz/h, for the isotope's tabulated quadrupole moment Q (Stone, IAEA, INDC(NDS)-0833, 2021). A site's number counts its element's sites in the structure's order.", "Spin–orbit coupling is left out, which can move the gradients at and beside Sn. In our tests it moved some heavy elements' by next to nothing, and Bi's in Bi₂Se₃ by over half."], "caution": "Some of these results are doubtful; see the notes after them.", "values": {"sites": {"Sc": {"Vzz_1e21_V_per_m2": 2.95, "asymmetry": 0.92, "Vzz_axis": "along a", "isotope": "45Sc", "quadrupole_coupling_size_MHz": 15.7, "highest_NQR_line_MHz": 3.06}, "Rh1": {"Vzz_1e21_V_per_m2": -3.12, "asymmetry": 0.72}, "Rh2": {"Vzz_1e21_V_per_m2": -2.71, "asymmetry": 0.35}, "Sn1": {"Vzz_1e21_V_per_m2": -10.5, "asymmetry": 0.39}, "Sn2": {"Vzz_1e21_V_per_m2": -14.4, "asymmetry": 0.11}}}, "structure": {"origin_choice": 2, "cell": {"a": 4.374, "b": 4.485, "c": 9.747}, "sites": [["Sc", "2a", 0.25, 0.25, 0.1744], ["Rh", "2b", 0.25, 0.75, 0.0003], ["Rh", "2b", 0.25, 0.75, 0.3317], ["Sn", "2a", 0.25, 0.25, 0.495], ["Sn", "2a", 0.25, 0.25, 0.8284]], "relaxed_in": "r²SCAN", "starting_structure": "a calculated one from the Alexandria database"}, "ground_state": {"method": "r²SCAN", "program": "dft", "energy_above_hull_meV_per_atom": 25, "magnetic_order": "none"}, "notes_on_the_results": {"notes": ["At Rh1, Rh2, Sn1 and Sn2, a coarser mesh of k-points may change the gradient by up to a quarter, or by 0.04 × 10²¹ V/m² where it is small.", "Where the asymmetry is near 1, Vzz's sign and axis say little."]}, "run_times": {"this_property": ["r²SCAN single point with electric field gradients, 2 runs (10 atoms): 16 s (990 k-points) and 28 s (2,028 k-points) on 16 vCPUs (AMD EPYC)."]}}